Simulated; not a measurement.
{"formula": "SrIn2P2", "space_group": "R-3m", "property": "effective masses", "method": {"name": "r²SCAN+rVV10 without spin–orbit coupling or phonons, as the bare bands' conductivity masses, averaged over each edge's carriers at 300 K", "program": "Our DFT code and BoltzTraP2 26.3.1", "known_error": "In our tests against HSE06 with spin–orbit coupling, r²SCAN's mean masses were 8% off for the electrons of 12 semiconductors and 13% off for the holes of nine, which were mostly too light."}, "notes": ["A carrier's mass is the harmonic mean over directions.", "The distance to the next band is the least at one k-point, among the states within 0.1 eV of the edge.", "Coordinates of k are in the reciprocal axes of the conventional cell."], "caution": "The crystal's structure or ground state is in some doubt; see the notes after the results.", "values": {"electron_mass_mₑ": 0.11, "electron_masses_by_direction_mₑ": {"in the ab plane": 0.13, "along c": 0.091}, "electron_density_of_states_mass_mₑ": 0.11, "effective_density_of_conduction_states_at_300_K_per_cm3": 9e+17, "conduction_bottom_at": "zone-boundary point k = (0, 0, 1.5)", "distance_to_the_next_conduction_band_eV": 0.91, "hole_mass_mₑ": 0.19, "hole_masses_by_direction_mₑ": {"in the ab plane": 0.62, "along c": 0.078}, "hole_density_of_states_mass_mₑ": 0.3, "effective_density_of_valence_states_at_300_K_per_cm3": 4.1e+18, "valence_top_at": "zone-boundary point k = (0, 0, 1.5)", "distance_to_the_next_valence_band_eV": 1.06}, "structure": {"cell": {"a": 4.111, "c": 26.749}, "sites": [["Sr", "3a", 0, 0, 0], ["In", "6c", 0, 0, 0.4481], ["P", "6c", 0, 0, 0.2609]], "relaxed_in": "r²SCAN+rVV10", "starting_structure": "a calculated one from the Alexandria database"}, "ground_state": {"method": "r²SCAN+rVV10", "program": "our DFT code", "energy_above_hull_meV_per_atom": 0, "magnetic_order": "none"}, "repeats": [{"of": "a calculation of effective masses", "report": ["Carrier masses, on the structure that our DFT code relaxed, by BoltzTraP2 on VASP's bands in r²SCAN+rVV10 without spin–orbit coupling, whose gap is 0.69 eV. They are averaged over the carriers in all of a band edge's valleys at 300 K, with one relaxation time. Below, k is in the reciprocal axes of the conventional cell.", "Electrons, whose edge lies at the zone-boundary point k = (0, 0, 1.5): 0.13 mₑ in the ab plane and 0.090 along c, with a harmonic mean of 0.11. Their density-of-states mass, with all bands and valleys, is 0.11 mₑ. At the edge's own wavevector, the next band lies 1.02 eV higher. Among the states within 0.1 eV of the edge, that vertical distance falls to about 0.92 eV.", "Holes, whose edge lies at the zone-boundary point k = (0, 0, 1.5): 0.63 mₑ in the ab plane and 0.078 along c, with a harmonic mean of 0.19. Their density-of-states mass, with all bands and valleys, is 0.30 mₑ. At the edge's own wavevector, the next band lies 1.15 eV lower. Among the states within 0.1 eV of the edge, that vertical distance falls to about 1.06 eV.", "Each run chooses its own uniform k-mesh, which here has 400 points, so part of any difference from another run may be the mesh's."], "run_times": {"this_calculation": ["BoltzTraP2, band interpolation and Boltzmann transport (5 atoms, 3 bands, 564 irreducible k-points): 26 s on 4 vCPUs (AMD EPYC)."]}}], "notes_on_the_results": {"notes": ["The remaining notes are on the crystal's structure and ground state.", "At its size, the gap in r²SCAN+rVV10 is typically 20 to 40% too narrow, by our tests, and can be under half the real one."]}, "run_times": {"this_property": ["Our DFT code, r²SCAN+rVV10 single point with band energies, 3 runs (5 atoms, 242 k-points): from 9 s (bands at 50 k-points) to 16 s (bands at 147 k-points) on 4 vCPUs (AMD EPYC), summing to 38 s.", "Our DFT code, r²SCAN+rVV10 single point with band energies, 3 runs (5 atoms, 242 k-points): from 6 s to 7 s (both of those: bands at 320 k-points) on 16 vCPUs (AMD EPYC), summing to 20 s.", "BoltzTraP2, band interpolation and Boltzmann transport (5 atoms, 3 bands, 556 irreducible k-points): 28 s on 4 vCPUs (Intel Xeon).", "Together these used 9.7 vCPU-minutes."]}}